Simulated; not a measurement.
{"formula": "Zr4IrSi", "space_group": "P4/mcc", "property": "optical response and colour of a metal", "method": {"name": "r²SCAN", "program": "dft", "known_error": "In our tests on 21 metals, its reflectance near 633 nm missed the measured one by 4 percentage points in the median, but by 19 to 28 in copper, TiN and AuAl₂, and in an earlier test by 38 in VN."}, "notes": ["The spectrum is that of independent particles, without local fields or spin–orbit coupling. The free electrons' damping isn't calculated, but taken as 0.1 eV. The transitions between bands are smeared by 0.1 eV, and their lifetimes, which would smooth peaks and dips, are left out.", "A reflectance is a flat surface's at normal incidence, and the colour is that of its mirror reflection in daylight. They and ε are means over polarisations. The film is free-standing and has that mean ε, and the sunlight is AM1.5G. The sphere is far smaller than the wavelength, and a value for a range is a mean over photon energy. The dip is the lowest clear local minimum from 390 to 750 nm, and its place is only rough.", "The lowest plasmon is taken as the first energy at which ε₁ rises through zero with an ε₂ under 2, or under 5 if that zero is sharp. The strongest peak of energy loss can lie far higher. Over 8 eV ε₁ often grazes zero, so the plasmon can be many eV wide, and another zero could have counted. Its energy hasn't been tested against measurement."], "values": {"unscreened_plasma_energy_of_free_electrons_eV": 2.54, "least_unscreened_plasma_energy_over_polarisations_eV": 2.35, "polarisation_of_plasmon_and_onset": "along c", "lowest_plasmon_eV": 15.77, "interband_onset_eV": null, "reflectance_percent": {"450 nm": 43, "550 nm": 55, "633 nm": 55, "650 nm": 56}, "permittivity_at_633_nm": {"ε1": -1.8, "ε2": 20}, "dip_in_reflectance": {"wavelength_nm": 450, "reflectance_percent": 43}, "interband_ε2": {"0.5 eV": 89, "0.75 eV": 50, "1 eV": 38, "1.25 eV": 38, "1.5 eV": 27, "2 eV": 20, "3 eV": 16, "5 eV": 10}, "plasmonic_quality_−ε1/ε2_at_633_nm": 0.09, "colour_CIELAB": {"L*": 78, "a*": -2, "b*": 10, "C*": 10}, "sunlight_absorbed_by_an_opaque_piece_percent": 41, "daylight_through_a_10_nm_film_percent": 25, "width_of_hyperbolic_range_eV": 0.0, "absorption_of_a_small_sphere_in_water_um2_per_um3": {"400 to 700 nm": 16, "700 to 1350 nm": 4.8}, "mean_interband_ε2_from_800_to_2500_nm": 44}, "structure": {"cell": {"a": 6.57, "c": 5.533}, "sites": [["Zr", "8m", 0.1616, 0.3351, 0], ["Ir", "2a", 0, 0, 0.25], ["Si", "2c", 0.5, 0.5, 0.25]], "relaxed_in": "r²SCAN", "starting_structure": "a calculated one from the Alexandria database"}, "ground_state": {"method": "r²SCAN", "program": "dft", "energy_above_hull_meV_per_atom": 76, "magnetic_order": "none"}, "notes_on_the_results": {"notes": ["The free electrons' plasma energy is 2.54 eV (2.3 across c and 2.9 along c). The plasmon is given for light polarised along c, where the crystal conducts best. That polarisation's ε₁ first rises through zero at 1.06 eV, but with an ε₂ of 35 that is too damped to count as a plasmon. The lowest zero that is sharp, or has little loss, is the plasmon at 15.77 eV.", "Up to 8 eV, the mean ε₂ of the transitions between bands has a local peak of 16 at 3.0 eV. For light polarised along c, the ε₂ of the transitions between bands is already over 1 at 0.3 eV, the lowest energy that is looked at, so no onset is given. A clear window, in which it stays under 1 just above the plasmon, is looked for only where the plasmon lies under 5 eV.", "Between 0.5 and 5 eV, a small sphere of it in water absorbs with its most prominent peak at 2.64 eV, where its cross-section for each volume is 21 μm² per μm³ and ε is −1.3 + 11i for the polarisation that absorbs most. By 5 eV that cross-section has risen further, to 51. The sphere's plasmon needs ε₁ near −3.5 and a small ε₂.", "From 3.51 eV to 3.85 eV, ε₁ is negative for one polarisation and positive for another, and that is the widest of several such stretches. But to count as hyperbolic it has to be larger in size than ε₂ in both, and no such range is 0.05 eV wide. Within that stretch it comes nearest at 3.72 eV, where ε is 1.1 + 12i across c and −1.1 + 11i along c."]}, "run_times": {"this_property": ["r²SCAN single point with independent-particle optics (12 atoms, 250 k-points, 189 bands, k·p interpolation between the k-points): 99 s on 4 vCPUs (AMD EPYC)."]}}